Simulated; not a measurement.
{"series": "A film of polar (Pca2₁) ZrO₂ (001), 8 cation planes thick, at the polar bulk's lattice, between two like electrodes, with 1/2 F added for each outermost cation at the top face", "what_changes": "both electrodes", "about": "These values are gathered from the members' own records, and the series may have further members that aren't given here. A pair of members is compared in the methods that have both. The methods disagree on it if two put it in opposite orders, each by more than any stated margin, and it's otherwise too close to tell if one is within that margin. Signs are counted likewise. A percentage is null where the mean size is within the margin. Agreement between methods doesn't show that they're right.", "quantities": [{"quantity": "the electron barrier at the top electrode, with the polarisation pointing towards it, with HSE06's band edges, in eV", "methods_and_checks": ["Each is a shorted, periodic stack at 0 K, relaxed in r²SCAN+rVV10 in VASP from one domain, with interfaces that the learned potential PET-MAD proposed. The other methods are single points on that structure. The electrodes are strained onto the film, by amounts and in cells that can differ between members. An alloy is one ordered arrangement. A stack with an electrode of pure Fe, Co or Ni has collinear spin, and any other has no spin, even if it's magnetic. A barrier is the distance from the Fermi level to the film's band edge, extrapolated to its outermost cations along the straight line of the electrostatic potential at its middle's atoms, whose slope is the field. In a polar (001) fluorite that line is fitted with a tail from each face, which falls to 31% a plane, so its field is the one that the middle would have without the faces' distortions. The values with HSE06's edges are r²SCAN+rVV10's, moved by HSE06's shift of the edge in the film's bulk, so for one bulk their changes are r²SCAN+rVV10's own. These ideal interfaces miss our marks against measured ones, which are rough, oxidised and full of defects. Our 52 barriers with HSE06's edges are a mean of 0.6 eV (28%) off, counting three that we couldn't calculate as wholly wrong, and their changes between electrodes 0.47 eV (94%), with 71% of signs right. In GaN the Fermi level always came out too near the valence band, by up to 1.2 eV. In our own tests, HSE06 in the whole stack differed from its edges alone by a mean of 0.15 eV, and by up to 0.7 (25%). An electrode twice as thick moved two stacks' barriers by up to 0.07 eV (3%), and Quantum ESPRESSO matched VASP's PBEsol barriers to a mean of 0.01 eV (under 1%). Faces of nearly the same energy can have very different barriers, and the search can miss a lower one. Between HfO₂, Hf₀.₅Zr₀.₅O₂ and ZrO₂ on one electrode, beyond the usual shift between those films, 30% of the barriers differed by over 0.25 eV (14% of their mean), and the worst by 2.5 eV, which can reverse the change on switching. So such a difference may come from the face that was found, and not from the film or electrode."], "members": [{"member": "Mo(110)", "note": "Its cell has 80 Å², with an electrode strained by up to 3%. The film is reconstructed at the face that the polarisation points towards, which can move a barrier by several tenths of an eV.", "HSE06's edges on r²SCAN+rVV10's line-up": 1.95}, {"member": "Ti-ended TiN(111)", "note": "Its cell has 80 Å², with an electrode strained by up to 2%. The film is reconstructed at the face that the polarisation points towards, which can move a barrier by several tenths of an eV. It has doubts on spin, carriers that may spill into the film in r²SCAN+rVV10 and a barrier that electrons in the film probably pin.", "HSE06's edges on r²SCAN+rVV10's line-up": 1.24}, {"member": "W(110)", "note": "Its cell has 80 Å², with an electrode strained by up to 3%. It has doubts on the k-mesh.", "HSE06's edges on r²SCAN+rVV10's line-up": 2.15}]}, {"quantity": "the electron barrier at the top electrode, with the polarisation pointing towards it, in eV", "methods_and_checks": ["Each is a shorted, periodic stack at 0 K, relaxed in r²SCAN+rVV10 in VASP from one domain, with interfaces that the learned potential PET-MAD proposed. The other methods are single points on that structure. The electrodes are strained onto the film, by amounts and in cells that can differ between members. An alloy is one ordered arrangement. A stack with an electrode of pure Fe, Co or Ni has collinear spin, and any other has no spin, even if it's magnetic. A barrier is the distance from the Fermi level to the film's band edge, extrapolated to its outermost cations along the straight line of the electrostatic potential at its middle's atoms, whose slope is the field. In a polar (001) fluorite that line is fitted with a tail from each face, which falls to 31% a plane, so its field is the one that the middle would have without the faces' distortions. These ideal interfaces miss our marks against measured ones, which are rough, oxidised and full of defects. Our 52 barriers with HSE06's edges are a mean of 0.6 eV (28%) off, counting three that we couldn't calculate as wholly wrong, and their changes between electrodes 0.47 eV (94%), with 71% of signs right. In GaN the Fermi level always came out too near the valence band, by up to 1.2 eV. In our own tests, HSE06 in the whole stack differed from its edges alone by a mean of 0.15 eV, and by up to 0.7 (25%). An electrode twice as thick moved two stacks' barriers by up to 0.07 eV (3%), and Quantum ESPRESSO matched VASP's PBEsol barriers to a mean of 0.01 eV (under 1%). Faces of nearly the same energy can have very different barriers, and the search can miss a lower one. Between HfO₂, Hf₀.₅Zr₀.₅O₂ and ZrO₂ on one electrode, beyond the usual shift between those films, 30% of the barriers differed by over 0.25 eV (14% of their mean), and the worst by 2.5 eV, which can reverse the change on switching. So such a difference may come from the face that was found, and not from the film or electrode."], "members": [{"member": "Mo(110)", "note": "Its cell has 80 Å², with an electrode strained by up to 3%. The film is reconstructed at the face that the polarisation points towards, which can move a barrier by several tenths of an eV.", "r²SCAN+rVV10": 1.54, "PBEsol": 1.31, "LDA": 1.28, "RPBE": 1.37, "TASK": 1.82}, {"member": "Ti-ended TiN(111)", "note": "Its cell has 80 Å², with an electrode strained by up to 2%. The film is reconstructed at the face that the polarisation points towards, which can move a barrier by several tenths of an eV. It has doubts on spin, carriers that may spill into the film in r²SCAN+rVV10 and a barrier that electrons in the film probably pin.", "r²SCAN+rVV10": 0.83, "PBEsol": 0.71, "LDA": 0.69, "RPBE": 0.74, "TASK": 1.04}, {"member": "W(110)", "note": "Its cell has 80 Å², with an electrode strained by up to 3%. It has doubts on the k-mesh.", "r²SCAN+rVV10": 1.74, "PBEsol": 1.48, "LDA": 1.44, "RPBE": 1.54, "TASK": 2.05}], "agreement": {"margin": 0.05, "all methods": {"on_each_member's_sign": {"agree": 3, "disagree": 0}, "on_each_pair's_order": {"agree": 3, "disagree": 0}}, "PBEsol against r²SCAN+rVV10": {"on_each_member's_sign": {"agree": 3, "disagree": 0}, "on_each_pair's_order": {"agree": 3, "disagree": 0}, "mean_difference": -0.203, "mean_absolute_difference_as_percent_of_the_mean_size": 14.8, "mean_absolute_difference_in_changes_between_members_as_percent_of_their_mean_size": 15.4}, "LDA against r²SCAN+rVV10": {"on_each_member's_sign": {"agree": 3, "disagree": 0}, "on_each_pair's_order": {"agree": 3, "disagree": 0}, "mean_difference": -0.233, "mean_absolute_difference_as_percent_of_the_mean_size": 17.0, "mean_absolute_difference_in_changes_between_members_as_percent_of_their_mean_size": 17.6}, "RPBE against r²SCAN+rVV10": {"on_each_member's_sign": {"agree": 3, "disagree": 0}, "on_each_pair's_order": {"agree": 3, "disagree": 0}, "mean_difference": -0.153, "mean_absolute_difference_as_percent_of_the_mean_size": 11.2, "mean_absolute_difference_in_changes_between_members_as_percent_of_their_mean_size": 12.1}, "TASK against r²SCAN+rVV10": {"on_each_member's_sign": {"agree": 3, "disagree": 0}, "on_each_pair's_order": {"agree": 3, "disagree": 0}, "mean_difference": 0.267, "mean_absolute_difference_as_percent_of_the_mean_size": 19.5, "mean_absolute_difference_in_changes_between_members_as_percent_of_their_mean_size": 11.0}}}, {"quantity": "the electron barrier at the top electrode, with the polarisation pointing away from it, with HSE06's band edges, in eV", "methods_and_checks": ["Each is a shorted, periodic stack at 0 K, relaxed in r²SCAN+rVV10 in VASP from one domain, with interfaces that the learned potential PET-MAD proposed. The other methods are single points on that structure. The electrodes are strained onto the film, by amounts and in cells that can differ between members. An alloy is one ordered arrangement. A stack with an electrode of pure Fe, Co or Ni has collinear spin, and any other has no spin, even if it's magnetic. A barrier is the distance from the Fermi level to the film's band edge, extrapolated to its outermost cations along the straight line of the electrostatic potential at its middle's atoms, whose slope is the field. In a polar (001) fluorite that line is fitted with a tail from each face, which falls to 31% a plane, so its field is the one that the middle would have without the faces' distortions. The values with HSE06's edges are r²SCAN+rVV10's, moved by HSE06's shift of the edge in the film's bulk, so for one bulk their changes are r²SCAN+rVV10's own. These ideal interfaces miss our marks against measured ones, which are rough, oxidised and full of defects. Our 52 barriers with HSE06's edges are a mean of 0.6 eV (28%) off, counting three that we couldn't calculate as wholly wrong, and their changes between electrodes 0.47 eV (94%), with 71% of signs right. In GaN the Fermi level always came out too near the valence band, by up to 1.2 eV. In our own tests, HSE06 in the whole stack differed from its edges alone by a mean of 0.15 eV, and by up to 0.7 (25%). An electrode twice as thick moved two stacks' barriers by up to 0.07 eV (3%), and Quantum ESPRESSO matched VASP's PBEsol barriers to a mean of 0.01 eV (under 1%). Faces of nearly the same energy can have very different barriers, and the search can miss a lower one. Between HfO₂, Hf₀.₅Zr₀.₅O₂ and ZrO₂ on one electrode, beyond the usual shift between those films, 30% of the barriers differed by over 0.25 eV (14% of their mean), and the worst by 2.5 eV, which can reverse the change on switching. So such a difference may come from the face that was found, and not from the film or electrode."], "members": [{"member": "Mo(110)", "note": "Its cell has 80 Å², with an electrode strained by up to 3%. The film is reconstructed at the face that the polarisation points towards, which can move a barrier by several tenths of an eV.", "HSE06's edges on r²SCAN+rVV10's line-up": 1.87}, {"member": "Ti-ended TiN(111)", "note": "Its cell has 80 Å², with an electrode strained by up to 2%. The film is reconstructed at the face that the polarisation points towards, which can move a barrier by several tenths of an eV. It has doubts on spin, carriers that may spill into the film in r²SCAN+rVV10 and a barrier that electrons in the film probably pin.", "HSE06's edges on r²SCAN+rVV10's line-up": 1.16}, {"member": "W(110)", "note": "Its cell has 80 Å², with an electrode strained by up to 3%. It has doubts on the k-mesh.", "HSE06's edges on r²SCAN+rVV10's line-up": 1.71}]}, {"quantity": "the electron barrier at the top electrode, with the polarisation pointing away from it, in eV", "methods_and_checks": ["Each is a shorted, periodic stack at 0 K, relaxed in r²SCAN+rVV10 in VASP from one domain, with interfaces that the learned potential PET-MAD proposed. The other methods are single points on that structure. The electrodes are strained onto the film, by amounts and in cells that can differ between members. An alloy is one ordered arrangement. A stack with an electrode of pure Fe, Co or Ni has collinear spin, and any other has no spin, even if it's magnetic. A barrier is the distance from the Fermi level to the film's band edge, extrapolated to its outermost cations along the straight line of the electrostatic potential at its middle's atoms, whose slope is the field. In a polar (001) fluorite that line is fitted with a tail from each face, which falls to 31% a plane, so its field is the one that the middle would have without the faces' distortions. These ideal interfaces miss our marks against measured ones, which are rough, oxidised and full of defects. Our 52 barriers with HSE06's edges are a mean of 0.6 eV (28%) off, counting three that we couldn't calculate as wholly wrong, and their changes between electrodes 0.47 eV (94%), with 71% of signs right. In GaN the Fermi level always came out too near the valence band, by up to 1.2 eV. In our own tests, HSE06 in the whole stack differed from its edges alone by a mean of 0.15 eV, and by up to 0.7 (25%). An electrode twice as thick moved two stacks' barriers by up to 0.07 eV (3%), and Quantum ESPRESSO matched VASP's PBEsol barriers to a mean of 0.01 eV (under 1%). Faces of nearly the same energy can have very different barriers, and the search can miss a lower one. Between HfO₂, Hf₀.₅Zr₀.₅O₂ and ZrO₂ on one electrode, beyond the usual shift between those films, 30% of the barriers differed by over 0.25 eV (14% of their mean), and the worst by 2.5 eV, which can reverse the change on switching. So such a difference may come from the face that was found, and not from the film or electrode."], "members": [{"member": "Mo(110)", "note": "Its cell has 80 Å², with an electrode strained by up to 3%. The film is reconstructed at the face that the polarisation points towards, which can move a barrier by several tenths of an eV.", "r²SCAN+rVV10": 1.46, "PBEsol": 1.21, "LDA": 1.18, "RPBE": 1.27, "TASK": 1.74}, {"member": "Ti-ended TiN(111)", "note": "Its cell has 80 Å², with an electrode strained by up to 2%. The film is reconstructed at the face that the polarisation points towards, which can move a barrier by several tenths of an eV. It has doubts on spin, carriers that may spill into the film in r²SCAN+rVV10 and a barrier that electrons in the film probably pin.", "r²SCAN+rVV10": 0.75, "PBEsol": 0.63, "LDA": 0.61, "RPBE": 0.65, "TASK": 0.92}, {"member": "W(110)", "note": "Its cell has 80 Å², with an electrode strained by up to 3%. It has doubts on the k-mesh.", "r²SCAN+rVV10": 1.3, "PBEsol": 1.06, "LDA": 1.02, "RPBE": 1.11, "TASK": 1.57}], "agreement": {"margin": 0.05, "all methods": {"on_each_member's_sign": {"agree": 3, "disagree": 0}, "on_each_pair's_order": {"agree": 3, "disagree": 0}}, "PBEsol against r²SCAN+rVV10": {"on_each_member's_sign": {"agree": 3, "disagree": 0}, "on_each_pair's_order": {"agree": 3, "disagree": 0}, "mean_difference": -0.203, "mean_absolute_difference_as_percent_of_the_mean_size": 17.4, "mean_absolute_difference_in_changes_between_members_as_percent_of_their_mean_size": 18.3}, "LDA against r²SCAN+rVV10": {"on_each_member's_sign": {"agree": 3, "disagree": 0}, "on_each_pair's_order": {"agree": 3, "disagree": 0}, "mean_difference": -0.233, "mean_absolute_difference_as_percent_of_the_mean_size": 19.9, "mean_absolute_difference_in_changes_between_members_as_percent_of_their_mean_size": 19.7}, "RPBE against r²SCAN+rVV10": {"on_each_member's_sign": {"agree": 3, "disagree": 0}, "on_each_pair's_order": {"agree": 3, "disagree": 0}, "mean_difference": -0.16, "mean_absolute_difference_as_percent_of_the_mean_size": 13.7, "mean_absolute_difference_in_changes_between_members_as_percent_of_their_mean_size": 12.7}, "TASK against r²SCAN+rVV10": {"on_each_member's_sign": {"agree": 3, "disagree": 0}, "on_each_pair's_order": {"agree": 3, "disagree": 0}, "mean_difference": 0.24, "mean_absolute_difference_as_percent_of_the_mean_size": 20.5, "mean_absolute_difference_in_changes_between_members_as_percent_of_their_mean_size": 15.5}}}, {"quantity": "the upward polarisation in the film's middle, as a share of the bulk's at the same strain, after relaxing from the upward state", "methods_and_checks": ["Each is a shorted, periodic stack at 0 K, relaxed in r²SCAN+rVV10 in VASP from one domain, with interfaces that the learned potential PET-MAD proposed. The other methods are single points on that structure. The electrodes are strained onto the film, by amounts and in cells that can differ between members. An alloy is one ordered arrangement. A stack with an electrode of pure Fe, Co or Ni has collinear spin, and any other has no spin, even if it's magnetic. The barriers' changes on switching also miss our mark. Eight are a mean of 0.7 eV (130%) from measured ones, which is worse than guessing no change. SrRuO₃'s screening length on BaTiO₃ is 2.1 and 3.4 times two measured ones. An electrode twice as thick moved two stacks' changes by 0.05 eV (14 and 10%). Faces of nearly the same energy can have very different barriers, and the search can miss a lower one. Between HfO₂, Hf₀.₅Zr₀.₅O₂ and ZrO₂ on one electrode, beyond the usual shift between those films, 30% of the barriers differed by over 0.25 eV (14% of their mean), and the worst by 2.5 eV, which can reverse the change on switching. So such a difference may come from the face that was found, and not from the film or electrode."], "members": [{"member": "Mo(110)", "note": "Its cell has 80 Å², with an electrode strained by up to 3%. The film is reconstructed at the face that the polarisation points towards, which can move a barrier by several tenths of an eV.", "r²SCAN+rVV10": 1.01}, {"member": "Ti-ended TiN(111)", "note": "Its cell has 80 Å², with an electrode strained by up to 2%. The film is reconstructed at the face that the polarisation points towards, which can move a barrier by several tenths of an eV. It has doubts on spin, carriers that may spill into the film in r²SCAN+rVV10 and a barrier that electrons in the film probably pin.", "r²SCAN+rVV10": 0.97}, {"member": "W(110)", "note": "Its cell has 80 Å², with an electrode strained by up to 3%. It has doubts on the k-mesh.", "r²SCAN+rVV10": 1.02}]}, {"quantity": "the downward polarisation in the film's middle, as a share of the bulk's at the same strain, after relaxing from the downward state", "methods_and_checks": ["Each is a shorted, periodic stack at 0 K, relaxed in r²SCAN+rVV10 in VASP from one domain, with interfaces that the learned potential PET-MAD proposed. The other methods are single points on that structure. The electrodes are strained onto the film, by amounts and in cells that can differ between members. An alloy is one ordered arrangement. A stack with an electrode of pure Fe, Co or Ni has collinear spin, and any other has no spin, even if it's magnetic. The barriers' changes on switching also miss our mark. Eight are a mean of 0.7 eV (130%) from measured ones, which is worse than guessing no change. SrRuO₃'s screening length on BaTiO₃ is 2.1 and 3.4 times two measured ones. An electrode twice as thick moved two stacks' changes by 0.05 eV (14 and 10%). Faces of nearly the same energy can have very different barriers, and the search can miss a lower one. Between HfO₂, Hf₀.₅Zr₀.₅O₂ and ZrO₂ on one electrode, beyond the usual shift between those films, 30% of the barriers differed by over 0.25 eV (14% of their mean), and the worst by 2.5 eV, which can reverse the change on switching. So such a difference may come from the face that was found, and not from the film or electrode."], "members": [{"member": "Mo(110)", "note": "Its cell has 80 Å², with an electrode strained by up to 3%. The film is reconstructed at the face that the polarisation points towards, which can move a barrier by several tenths of an eV.", "r²SCAN+rVV10": 0.97}, {"member": "Ti-ended TiN(111)", "note": "Its cell has 80 Å², with an electrode strained by up to 2%. The film is reconstructed at the face that the polarisation points towards, which can move a barrier by several tenths of an eV. It has doubts on spin, carriers that may spill into the film in r²SCAN+rVV10 and a barrier that electrons in the film probably pin.", "r²SCAN+rVV10": 0.88}, {"member": "W(110)", "note": "Its cell has 80 Å², with an electrode strained by up to 3%. It has doubts on the k-mesh.", "r²SCAN+rVV10": 1.11}]}, {"quantity": "the top electrode's electron barrier with the polarisation pointing away from it, less that with it pointing towards it, in eV", "methods_and_checks": ["Each is a shorted, periodic stack at 0 K, relaxed in r²SCAN+rVV10 in VASP from one domain, with interfaces that the learned potential PET-MAD proposed. The other methods are single points on that structure. The electrodes are strained onto the film, by amounts and in cells that can differ between members. An alloy is one ordered arrangement. A stack with an electrode of pure Fe, Co or Ni has collinear spin, and any other has no spin, even if it's magnetic. A barrier is the distance from the Fermi level to the film's band edge, extrapolated to its outermost cations along the straight line of the electrostatic potential at its middle's atoms, whose slope is the field. In a polar (001) fluorite that line is fitted with a tail from each face, which falls to 31% a plane, so its field is the one that the middle would have without the faces' distortions. A cubic electrode on a perovskite starts from one registry in both polarities, and otherwise each polarity has its own lowest interfaces. A change in their bonding can outweigh the imperfect screening, and reverse the sign. The barriers' changes on switching also miss our mark. Eight are a mean of 0.7 eV (130%) from measured ones, which is worse than guessing no change. SrRuO₃'s screening length on BaTiO₃ is 2.1 and 3.4 times two measured ones. An electrode twice as thick moved two stacks' changes by 0.05 eV (14 and 10%). Faces of nearly the same energy can have very different barriers, and the search can miss a lower one. Between HfO₂, Hf₀.₅Zr₀.₅O₂ and ZrO₂ on one electrode, beyond the usual shift between those films, 30% of the barriers differed by over 0.25 eV (14% of their mean), and the worst by 2.5 eV, which can reverse the change on switching. So such a difference may come from the face that was found, and not from the film or electrode."], "members": [{"member": "Mo(110)", "note": "Its cell has 80 Å², with an electrode strained by up to 3%. The film is reconstructed at the face that the polarisation points towards, which can move a barrier by several tenths of an eV.", "r²SCAN+rVV10": -0.08, "PBEsol": -0.1, "LDA": -0.1, "RPBE": -0.1, "TASK": -0.08}, {"member": "Ti-ended TiN(111)", "note": "Its cell has 80 Å², with an electrode strained by up to 2%. The film is reconstructed at the face that the polarisation points towards, which can move a barrier by several tenths of an eV. It has doubts on spin, carriers that may spill into the film in r²SCAN+rVV10 and a barrier that electrons in the film probably pin.", "r²SCAN+rVV10": -0.08, "PBEsol": -0.08, "LDA": -0.08, "RPBE": -0.09, "TASK": -0.12}, {"member": "W(110)", "note": "Its cell has 80 Å², with an electrode strained by up to 3%. It has doubts on the k-mesh.", "r²SCAN+rVV10": -0.44, "PBEsol": -0.42, "LDA": -0.42, "RPBE": -0.43, "TASK": -0.48}], "agreement": {"margin": 0.05, "all methods": {"on_each_member's_sign": {"agree": 3, "disagree": 0}, "on_each_pair's_order": {"agree": 2, "disagree": 0, "too_close_to_tell": 1}}, "PBEsol against r²SCAN+rVV10": {"on_each_member's_sign": {"agree": 3, "disagree": 0}, "on_each_pair's_order": {"agree": 2, "disagree": 0, "too_close_to_tell": 1}, "mean_difference": 0.0, "mean_absolute_difference_as_percent_of_the_mean_size": 6.7, "mean_absolute_difference_in_changes_between_members_as_percent_of_their_mean_size": 11.1}, "LDA against r²SCAN+rVV10": {"on_each_member's_sign": {"agree": 3, "disagree": 0}, "on_each_pair's_order": {"agree": 2, "disagree": 0, "too_close_to_tell": 1}, "mean_difference": 0.0, "mean_absolute_difference_as_percent_of_the_mean_size": 6.7, "mean_absolute_difference_in_changes_between_members_as_percent_of_their_mean_size": 11.1}, "RPBE against r²SCAN+rVV10": {"on_each_member's_sign": {"agree": 3, "disagree": 0}, "on_each_pair's_order": {"agree": 2, "disagree": 0, "too_close_to_tell": 1}, "mean_difference": -0.00667, "mean_absolute_difference_as_percent_of_the_mean_size": 6.7, "mean_absolute_difference_in_changes_between_members_as_percent_of_their_mean_size": 8.3}, "TASK against r²SCAN+rVV10": {"on_each_member's_sign": {"agree": 3, "disagree": 0}, "on_each_pair's_order": {"agree": 2, "disagree": 0, "too_close_to_tell": 1}, "mean_difference": -0.0267, "mean_absolute_difference_as_percent_of_the_mean_size": 13.3, "mean_absolute_difference_in_changes_between_members_as_percent_of_their_mean_size": 11.1}}}, {"quantity": "the top electrode's effective screening length, in Å", "methods_and_checks": ["Each is a shorted, periodic stack at 0 K, relaxed in r²SCAN+rVV10 in VASP from one domain, with interfaces that the learned potential PET-MAD proposed. The other methods are single points on that structure. The electrodes are strained onto the film, by amounts and in cells that can differ between members. An alloy is one ordered arrangement. A stack with an electrode of pure Fe, Co or Ni has collinear spin, and any other has no spin, even if it's magnetic. A barrier is the distance from the Fermi level to the film's band edge, extrapolated to its outermost cations along the straight line of the electrostatic potential at its middle's atoms, whose slope is the field. In a polar (001) fluorite that line is fitted with a tail from each face, which falls to 31% a plane, so its field is the one that the middle would have without the faces' distortions. The effective screening length is ε₀ times the barrier's change on switching, over the displacement field's. A cubic electrode on a perovskite starts from one registry in both polarities, and otherwise each polarity has its own lowest interfaces. A change in their bonding can outweigh the imperfect screening, and reverse the sign. The barriers' changes on switching also miss our mark. Eight are a mean of 0.7 eV (130%) from measured ones, which is worse than guessing no change. SrRuO₃'s screening length on BaTiO₃ is 2.1 and 3.4 times two measured ones. An electrode twice as thick moved two stacks' changes by 0.05 eV (14 and 10%). Faces of nearly the same energy can have very different barriers, and the search can miss a lower one. Between HfO₂, Hf₀.₅Zr₀.₅O₂ and ZrO₂ on one electrode, beyond the usual shift between those films, 30% of the barriers differed by over 0.25 eV (14% of their mean), and the worst by 2.5 eV, which can reverse the change on switching. So such a difference may come from the face that was found, and not from the film or electrode."], "members": [{"member": "Mo(110)", "note": "Its cell has 80 Å², with an electrode strained by up to 3%. The film is reconstructed at the face that the polarisation points towards, which can move a barrier by several tenths of an eV.", "r²SCAN+rVV10": -0.006}, {"member": "Ti-ended TiN(111)", "note": "Its cell has 80 Å², with an electrode strained by up to 2%. The film is reconstructed at the face that the polarisation points towards, which can move a barrier by several tenths of an eV. It has doubts on spin, carriers that may spill into the film in r²SCAN+rVV10 and a barrier that electrons in the film probably pin.", "r²SCAN+rVV10": -0.007}, {"member": "W(110)", "note": "Its cell has 80 Å², with an electrode strained by up to 3%. It has doubts on the k-mesh.", "r²SCAN+rVV10": -0.033}]}, {"quantity": "the built-in voltage, as the top's electron barrier less the bottom's at no displacement field, in V", "methods_and_checks": ["Each is a shorted, periodic stack at 0 K, relaxed in r²SCAN+rVV10 in VASP from one domain, with interfaces that the learned potential PET-MAD proposed. The other methods are single points on that structure. The electrodes are strained onto the film, by amounts and in cells that can differ between members. An alloy is one ordered arrangement. A stack with an electrode of pure Fe, Co or Ni has collinear spin, and any other has no spin, even if it's magnetic. A barrier is the distance from the Fermi level to the film's band edge, extrapolated to its outermost cations along the straight line of the electrostatic potential at its middle's atoms, whose slope is the field. In a polar (001) fluorite that line is fitted with a tail from each face, which falls to 31% a plane, so its field is the one that the middle would have without the faces' distortions. The four built-in voltages that we checked against measurements were a mean of 1.3 V (about 190%) off, and two had the wrong sign. Faces of nearly the same energy can have very different barriers, and the search can miss a lower one. Between HfO₂, Hf₀.₅Zr₀.₅O₂ and ZrO₂ on one electrode, beyond the usual shift between those films, 30% of the barriers differed by over 0.25 eV (14% of their mean), and the worst by 2.5 eV, which can reverse the change on switching. So such a difference may come from the face that was found, and not from the film or electrode."], "members": [{"member": "Mo(110)", "note": "Its cell has 80 Å², with an electrode strained by up to 3%. The film is reconstructed at the face that the polarisation points towards, which can move a barrier by several tenths of an eV.", "r²SCAN+rVV10": 0.08, "PBEsol": 0.08, "LDA": 0.09, "RPBE": 0.08, "TASK": 0.08}, {"member": "Ti-ended TiN(111)", "note": "Its cell has 80 Å², with an electrode strained by up to 2%. The film is reconstructed at the face that the polarisation points towards, which can move a barrier by several tenths of an eV. It has doubts on spin, carriers that may spill into the film in r²SCAN+rVV10 and a barrier that electrons in the film probably pin.", "r²SCAN+rVV10": 0.25, "PBEsol": 0.19, "LDA": 0.18, "RPBE": 0.23, "TASK": 0.4}, {"member": "W(110)", "note": "Its cell has 80 Å², with an electrode strained by up to 3%. It has doubts on the k-mesh.", "r²SCAN+rVV10": -0.2, "PBEsol": -0.17, "LDA": -0.17, "RPBE": -0.18, "TASK": -0.22}], "agreement": {"margin": 0.05, "all methods": {"on_each_member's_sign": {"agree": 3, "disagree": 0}, "on_each_pair's_order": {"agree": 3, "disagree": 0}}, "PBEsol against r²SCAN+rVV10": {"on_each_member's_sign": {"agree": 3, "disagree": 0}, "on_each_pair's_order": {"agree": 3, "disagree": 0}, "mean_difference": -0.01, "mean_absolute_difference_as_percent_of_the_mean_size": 17.0, "mean_absolute_difference_in_changes_between_members_as_percent_of_their_mean_size": 20.0}, "LDA against r²SCAN+rVV10": {"on_each_member's_sign": {"agree": 3, "disagree": 0}, "on_each_pair's_order": {"agree": 3, "disagree": 0}, "mean_difference": -0.01, "mean_absolute_difference_as_percent_of_the_mean_size": 20.8, "mean_absolute_difference_in_changes_between_members_as_percent_of_their_mean_size": 22.2}, "RPBE against r²SCAN+rVV10": {"on_each_member's_sign": {"agree": 3, "disagree": 0}, "on_each_pair's_order": {"agree": 3, "disagree": 0}, "mean_difference": 0.0, "mean_absolute_difference_as_percent_of_the_mean_size": 7.5, "mean_absolute_difference_in_changes_between_members_as_percent_of_their_mean_size": 8.9}, "TASK against r²SCAN+rVV10": {"on_each_member's_sign": {"agree": 3, "disagree": 0}, "on_each_pair's_order": {"agree": 3, "disagree": 0}, "mean_difference": 0.0433, "mean_absolute_difference_as_percent_of_the_mean_size": 32.1, "mean_absolute_difference_in_changes_between_members_as_percent_of_their_mean_size": 37.8}}}, {"quantity": "the energy polarised upwards less downwards, in J/m²", "methods_and_checks": ["Each is a shorted, periodic stack at 0 K, relaxed in r²SCAN+rVV10 in VASP from one domain, with interfaces that the learned potential PET-MAD proposed. The other methods are single points on that structure. The electrodes are strained onto the film, by amounts and in cells that can differ between members. An alloy is one ordered arrangement. A stack with an electrode of pure Fe, Co or Ni has collinear spin, and any other has no spin, even if it's magnetic. These energies have no measured values to be checked against. Faces of nearly the same energy can have very different barriers, and the search can miss a lower one. Between HfO₂, Hf₀.₅Zr₀.₅O₂ and ZrO₂ on one electrode, beyond the usual shift between those films, 30% of the barriers differed by over 0.25 eV (14% of their mean), and the worst by 2.5 eV, which can reverse the change on switching. So such a difference may come from the face that was found, and not from the film or electrode."], "members": [{"member": "Mo(110)", "note": "Its cell has 80 Å², with an electrode strained by up to 3%. The film is reconstructed at the face that the polarisation points towards, which can move a barrier by several tenths of an eV.", "r²SCAN+rVV10": -0.11, "PBEsol": -0.13, "LDA": -0.1, "RPBE": -0.18}, {"member": "Ti-ended TiN(111)", "note": "Its cell has 80 Å², with an electrode strained by up to 2%. The film is reconstructed at the face that the polarisation points towards, which can move a barrier by several tenths of an eV. It has doubts on spin, carriers that may spill into the film in r²SCAN+rVV10 and a barrier that electrons in the film probably pin.", "r²SCAN+rVV10": -0.15, "PBEsol": -0.1, "LDA": -0.02, "RPBE": -0.22}, {"member": "W(110)", "note": "Its cell has 80 Å², with an electrode strained by up to 3%. It has doubts on the k-mesh.", "r²SCAN+rVV10": -0.08, "PBEsol": -0.07, "LDA": -0.08, "RPBE": -0.02}], "agreement": {"margin": 0.03, "all methods": {"on_each_member's_sign": {"agree": 1, "disagree": 0, "too_close_to_tell": 2}, "on_each_pair's_order": {"agree": 0, "disagree": 2, "too_close_to_tell": 1}}, "PBEsol against r²SCAN+rVV10": {"on_each_member's_sign": {"agree": 3, "disagree": 0}, "on_each_pair's_order": {"agree": 0, "disagree": 0, "too_close_to_tell": 3}, "mean_difference": 0.0133, "mean_absolute_difference_as_percent_of_the_mean_size": 23.5, "mean_absolute_difference_in_changes_between_members_as_percent_of_their_mean_size": 100.0}, "LDA against r²SCAN+rVV10": {"on_each_member's_sign": {"agree": 2, "disagree": 0, "too_close_to_tell": 1}, "on_each_pair's_order": {"agree": 0, "disagree": 2, "too_close_to_tell": 1}, "mean_difference": 0.0467, "mean_absolute_difference_as_percent_of_the_mean_size": 41.2, "mean_absolute_difference_in_changes_between_members_as_percent_of_their_mean_size": 185.7}, "RPBE against r²SCAN+rVV10": {"on_each_member's_sign": {"agree": 2, "disagree": 0, "too_close_to_tell": 1}, "on_each_pair's_order": {"agree": 2, "disagree": 0, "too_close_to_tell": 1}, "mean_difference": -0.0267, "mean_absolute_difference_as_percent_of_the_mean_size": 58.8, "mean_absolute_difference_in_changes_between_members_as_percent_of_their_mean_size": 185.7}}}, {"quantity": "the energy of the change, with the film polarised upwards, in eV for each atom or OH added, removed or replaced, against the gases' molecules", "methods_and_checks": ["Each is a shorted, periodic stack at 0 K, relaxed in r²SCAN+rVV10 in VASP from one domain, with interfaces that the learned potential PET-MAD proposed. The other methods are single points on that structure. The electrodes are strained onto the film, by amounts and in cells that can differ between members. An alloy is one ordered arrangement. A stack with an electrode of pure Fe, Co or Ni has collinear spin, and any other has no spin, even if it's magnetic. These energies have no measured values to be checked against. Faces of nearly the same energy can have very different barriers, and the search can miss a lower one. Between HfO₂, Hf₀.₅Zr₀.₅O₂ and ZrO₂ on one electrode, beyond the usual shift between those films, 30% of the barriers differed by over 0.25 eV (14% of their mean), and the worst by 2.5 eV, which can reverse the change on switching. So such a difference may come from the face that was found, and not from the film or electrode."], "members": [{"member": "Mo(110)", "note": "Its cell has 80 Å², with an electrode strained by up to 3%. The film is reconstructed at the face that the polarisation points towards, which can move a barrier by several tenths of an eV.", "r²SCAN+rVV10": -4.44, "PBEsol": -3.94, "LDA": -4.29, "RPBE": -3.68}, {"member": "Ti-ended TiN(111)", "note": "Its cell has 80 Å², with an electrode strained by up to 2%. The film is reconstructed at the face that the polarisation points towards, which can move a barrier by several tenths of an eV. It has doubts on spin, carriers that may spill into the film in r²SCAN+rVV10 and a barrier that electrons in the film probably pin.", "r²SCAN+rVV10": -5.07, "PBEsol": -4.55, "LDA": -4.87, "RPBE": -4.3}, {"member": "W(110)", "note": "Its cell has 80 Å², with an electrode strained by up to 3%. It has doubts on the k-mesh.", "r²SCAN+rVV10": -4.27, "PBEsol": -3.79, "LDA": -4.2, "RPBE": -3.41}], "agreement": {"margin": 0.05, "all methods": {"on_each_member's_sign": {"agree": 3, "disagree": 0}, "on_each_pair's_order": {"agree": 3, "disagree": 0}}, "PBEsol against r²SCAN+rVV10": {"on_each_member's_sign": {"agree": 3, "disagree": 0}, "on_each_pair's_order": {"agree": 3, "disagree": 0}, "mean_difference": 0.5, "mean_absolute_difference_as_percent_of_the_mean_size": 10.9, "mean_absolute_difference_in_changes_between_members_as_percent_of_their_mean_size": 5.0}, "LDA against r²SCAN+rVV10": {"on_each_member's_sign": {"agree": 3, "disagree": 0}, "on_each_pair's_order": {"agree": 3, "disagree": 0}, "mean_difference": 0.14, "mean_absolute_difference_as_percent_of_the_mean_size": 3.0, "mean_absolute_difference_in_changes_between_members_as_percent_of_their_mean_size": 16.3}, "RPBE against r²SCAN+rVV10": {"on_each_member's_sign": {"agree": 3, "disagree": 0}, "on_each_pair's_order": {"agree": 3, "disagree": 0}, "mean_difference": 0.797, "mean_absolute_difference_as_percent_of_the_mean_size": 17.3, "mean_absolute_difference_in_changes_between_members_as_percent_of_their_mean_size": 12.5}}}, {"quantity": "the energy of the change, with the film polarised downwards, in eV for each atom or OH added, removed or replaced, against the gases' molecules", "methods_and_checks": ["Each is a shorted, periodic stack at 0 K, relaxed in r²SCAN+rVV10 in VASP from one domain, with interfaces that the learned potential PET-MAD proposed. The other methods are single points on that structure. The electrodes are strained onto the film, by amounts and in cells that can differ between members. An alloy is one ordered arrangement. A stack with an electrode of pure Fe, Co or Ni has collinear spin, and any other has no spin, even if it's magnetic. These energies have no measured values to be checked against. Faces of nearly the same energy can have very different barriers, and the search can miss a lower one. Between HfO₂, Hf₀.₅Zr₀.₅O₂ and ZrO₂ on one electrode, beyond the usual shift between those films, 30% of the barriers differed by over 0.25 eV (14% of their mean), and the worst by 2.5 eV, which can reverse the change on switching. So such a difference may come from the face that was found, and not from the film or electrode."], "members": [{"member": "Mo(110)", "note": "Its cell has 80 Å², with an electrode strained by up to 3%. The film is reconstructed at the face that the polarisation points towards, which can move a barrier by several tenths of an eV.", "r²SCAN+rVV10": -4.25, "PBEsol": -3.73, "LDA": -4.12, "RPBE": -3.37}, {"member": "Ti-ended TiN(111)", "note": "Its cell has 80 Å², with an electrode strained by up to 2%. The film is reconstructed at the face that the polarisation points towards, which can move a barrier by several tenths of an eV. It has doubts on spin, carriers that may spill into the film in r²SCAN+rVV10 and a barrier that electrons in the film probably pin.", "r²SCAN+rVV10": -4.82, "PBEsol": -4.39, "LDA": -4.83, "RPBE": -3.93}, {"member": "W(110)", "note": "Its cell has 80 Å², with an electrode strained by up to 3%. It has doubts on the k-mesh.", "r²SCAN+rVV10": -4.14, "PBEsol": -3.68, "LDA": -4.06, "RPBE": -3.38}], "agreement": {"margin": 0.05, "all methods": {"on_each_member's_sign": {"agree": 3, "disagree": 0}, "on_each_pair's_order": {"agree": 2, "disagree": 0, "too_close_to_tell": 1}}, "PBEsol against r²SCAN+rVV10": {"on_each_member's_sign": {"agree": 3, "disagree": 0}, "on_each_pair's_order": {"agree": 2, "disagree": 0, "too_close_to_tell": 1}, "mean_difference": 0.47, "mean_absolute_difference_as_percent_of_the_mean_size": 10.7, "mean_absolute_difference_in_changes_between_members_as_percent_of_their_mean_size": 13.2}, "LDA against r²SCAN+rVV10": {"on_each_member's_sign": {"agree": 3, "disagree": 0}, "on_each_pair's_order": {"agree": 3, "disagree": 0}, "mean_difference": 0.0667, "mean_absolute_difference_as_percent_of_the_mean_size": 1.7, "mean_absolute_difference_in_changes_between_members_as_percent_of_their_mean_size": 20.6}, "RPBE against r²SCAN+rVV10": {"on_each_member's_sign": {"agree": 3, "disagree": 0}, "on_each_pair's_order": {"agree": 2, "disagree": 0, "too_close_to_tell": 1}, "mean_difference": 0.843, "mean_absolute_difference_as_percent_of_the_mean_size": 19.2, "mean_absolute_difference_in_changes_between_members_as_percent_of_their_mean_size": 19.1}}}]}